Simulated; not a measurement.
{"formula": "RbAuSeS2", "space_group": "C2/c", "property": "spin–orbit splittings at the band edges", "method": {"name": "r²SCAN with spin–orbit coupling", "program": "dft", "known_error": "In our tests on 11 semiconductors with no atom heavier than tellurium, r²SCAN's split-off energies were typically 5% under the measured ones (in Carrier and Wei, arXiv:cond-mat/0403409), while its gaps are usually too narrow, and its spin splittings have had only one test against measurement (Sakano et al., arXiv:1205.3005)."}, "notes": ["The bands, and so the gap, were made self-consistent with spin–orbit coupling, with no atom moved.", "The crystal has an inversion, which with time reversal keeps every level twofold, so no band's spins are split.", "Coordinates of k are in the reciprocal axes of the conventional cell.", "The remaining notes are on the crystal's structure and ground state.", "The gap in r²SCAN+rVV10 is typically 20 to 30% too narrow, by our tests."], "values": {"r²SCAN_gap_without_the_coupling_eV": 1.75, "r²SCAN_gap_with_the_coupling_eV": 1.74, "valence_top_at": "near k = (0.33, 1, 0.04)", "conduction_bottom_at": "zone-boundary point k = (0, 1, 0)", "valence_spin_splitting_meV": 0, "valence_spin_splitting_coefficient_α_eV_Å": 0, "conduction_spin_splitting_meV": 0, "conduction_spin_splitting_coefficient_α_eV_Å": 0}, "structure": {"cell": {"a": 6.395, "b": 12.402, "c": 7.223, "beta": 106.45}, "sites": [["Rb", "4e", 0, 0.144, 0.25], ["Au", "4e", 0, 0.4225, 0.25], ["Se", "4e", 0, 0.8006, 0.25], ["S", "8f", 0.2431, 0.4121, 0.07]], "relaxed_in": "r²SCAN+rVV10", "starting_structure": "a calculated one, made by putting other elements into a structure from the Materials Project or the Crystallography Open Database and relaxing it with the learned potential PET-OMat"}, "ground_state": {"method": "r²SCAN+rVV10", "program": "dft", "energy_above_hull_meV_per_atom": 32, "magnetic_order": "none"}, "notes_on_the_results": {"notes": ["Without the coupling, neither edge is a threefold level that lies clear of the other bands, so no split-off energy is given."]}, "run_times": {"this_property": ["r²SCAN single point, 2 runs (10 atoms): 10 s (36 k-points) and 15 s (180 k-points) on 4 vCPUs.", "r²SCAN single point with band energies (10 atoms, 36 k-points, bands at 93 k-points): 8 s on 16 vCPUs (Intel Xeon).", "r²SCAN single point with band energies, 2 runs (10 atoms, 36 k-points): 8 s (bands at 15 k-points) and 10 s (bands at 28 k-points) on 4 vCPUs.", "r²SCAN+SOC single point with band energies (10 atoms, 36 k-points, with a search for the band edges over many further k-points): 10 s on 16 vCPUs (Intel Xeon).", "Together these used 7.7 vCPU-minutes."]}}